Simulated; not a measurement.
{"formula": "LaSc2Rh", "space_group": "Pnma", "property": "magnetic ground state among collinear orders", "method": {"name": "r²SCAN", "program": "dft", "known_error": "On metals with no moment on V to Ni or in an f shell in our tests, it told rightly whether a magnet has a net moment or is an antiferromagnet in 4 of 7, gave moments to 7 of 18 that have no magnetic order, and made weak magnets' moments several times too large. Its competing phases and elements may have used any of our builds. Put on one zero, their energies agreed within 0.13 meV per atom in nine of ten, but about one magnetic run in fifty ended in another state."}, "structure": {"cell": {"a": 6.998, "b": 8.998, "c": 6.262}, "sites": [["La", "4c", 0.0453, 0.25, 0.1255], ["Sc", "8d", 0.1711, 0.0656, 0.6602], ["Rh", "4c", 0.3795, 0.25, 0.9196]], "relaxed_in": "r²SCAN", "starting_structure": "a calculated one from the Alexandria database"}, "values": {"magnetic_order": "none", "kind_of_order_is_decided_in_this_method": true, "net_moment_μB_per_formula_unit": 0.0}, "ground_state": {"method": "r²SCAN", "program": "dft", "energy_above_hull_meV_per_atom": 67}, "notes_on_the_results": {"notes": ["No lower state came from starting with parallel or opposed spins."]}}